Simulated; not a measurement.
{"formula": "In3Ga8", "space_group": "Immm", "property": "electric field gradients and quadrupole couplings", "method": {"name": "r²SCAN", "program": "dft", "known_error": "In our tests on 74 crystals, 83 quadrupole couplings of various elements lay typically 10% from the measured ones, and within 25% four times in five, though small ones can be far off."}, "notes": ["The gradients are for atoms at rest. Vzz is the tensor's principal value of largest size. A coupling is the size of eQVzz/h, for the isotope's tabulated quadrupole moment Q (Stone, IAEA, INDC(NDS)-0833, 2021). A site's number counts its element's sites in the structure's order.", "Spin–orbit coupling is left out, which can move the gradients at and beside In. In our tests it moved some heavy elements' by next to nothing, and Bi's in Bi₂Se₃ by over half."], "caution": "Some of these results are doubtful; see the notes after them.", "values": {"sites": {"In1": {"Vzz_1e21_V_per_m2": -2.23, "asymmetry": 0.11, "isotope": "115In", "quadrupole_coupling_size_MHz": 41.7, "highest_NQR_line_MHz": 6.95}, "In2": {"Vzz_1e21_V_per_m2": 2.22, "asymmetry": 0.73, "isotope": "115In", "quadrupole_coupling_size_MHz": 41.4, "highest_NQR_line_MHz": 6.59}, "Ga1": {"Vzz_1e21_V_per_m2": -1.67, "asymmetry": 0.19, "Vzz_axis": "along c", "isotope": "69Ga", "quadrupole_coupling_size_MHz": 6.92, "highest_NQR_line_MHz": 3.48}, "Ga2": {"Vzz_1e21_V_per_m2": 9.98, "asymmetry": 0.18, "Vzz_axis": "along a", "isotope": "69Ga", "quadrupole_coupling_size_MHz": 41.3, "highest_NQR_line_MHz": 20.7}, "Ga3": {"Vzz_1e21_V_per_m2": 9.13, "asymmetry": 0.01, "Vzz_axis": "along a", "isotope": "69Ga", "quadrupole_coupling_size_MHz": 37.8, "highest_NQR_line_MHz": 18.9}, "Ga4": {"Vzz_1e21_V_per_m2": -5.11, "asymmetry": 0.07, "Vzz_axis": "along c (towards a neighbouring Ga)", "isotope": "69Ga", "quadrupole_coupling_size_MHz": 21.1, "highest_NQR_line_MHz": 10.6}}}, "structure": {"cell": {"a": 4.21, "b": 4.198, "c": 26.617}, "sites": [["In", "2a", 0, 0, 0], ["In", "4j", 0.5, 0, 0.3633], ["Ga", "4i", 0, 0, 0.2503], ["Ga", "4i", 0, 0, 0.4536], ["Ga", "4j", 0.5, 0, 0.0966], ["Ga", "4j", 0.5, 0, 0.19]], "relaxed_in": "r²SCAN", "starting_structure": "a calculated one from the Alexandria database"}, "ground_state": {"method": "r²SCAN", "program": "dft", "energy_above_hull_meV_per_atom": 71, "magnetic_order": "none"}, "notes_on_the_results": {"notes": ["By Löwdin's projections, Ga2's p orbital along the axis of Vzz holds 0.59 electrons, and the two across it 0.75 each on average; Ga3's p orbital along the axis of Vzz holds 0.61 electrons, and the two across it 0.75 each on average; Ga4's p orbital along the axis of Vzz holds 0.74 electrons, and the two across it 0.68 each on average. These counts move charge from anions to cations, so they compare only between sites with like neighbours, and to about 0.03 electron. In our tests an imbalance of under 0.2 electron followed the gradient poorly.", "At In1 and In2, a coarser mesh of k-points may change the gradient by up to a quarter, or by 0.04 × 10²¹ V/m² where it is small."]}, "run_times": {"this_property": ["r²SCAN single point with electric field gradients (11 atoms, 880 k-points): 19 s on 16 vCPUs (AMD EPYC).", "r²SCAN single point with electric field gradients (11 atoms, 400 k-points): 35 s on 4 vCPUs (AMD EPYC).", "r²SCAN single point (11 atoms, 400 k-points): 51 s on 4 vCPUs (AMD EPYC).", "Together these used 11 vCPU-minutes."]}}